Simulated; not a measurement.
{"formula": "ScV2O4", "space_group": "I4_1/amd", "property": "optical response and colour of a metal", "method": {"name": "r²SCAN+U (U = 1 eV on V)", "program": "dft", "known_error": "In our tests on 21 metals, its reflectance near 633 nm missed the measured one by 4 percentage points in the median, but by 19 to 28 in copper, TiN and AuAl₂, and in an earlier test by 38 in VN."}, "notes": ["The spectrum is that of independent particles, without local fields or spin–orbit coupling. The free electrons' damping isn't calculated, but taken as 0.1 eV. The transitions between bands are smeared by 0.1 eV, and their lifetimes, which would smooth peaks and dips, are left out.", "A reflectance is a flat surface's at normal incidence, and the colour is that of its mirror reflection in daylight. They and ε are means over polarisations. The film is free-standing and has that mean ε, and the sunlight is AM1.5G. The sphere is far smaller than the wavelength, and a value for a range is a mean over photon energy.", "These are the figures of the magnetic order that is given, and can change much with that order. The plasma energy and colour can be far off if the moments are false.", "The remaining notes are on the crystal's structure and ground state.", "r²SCAN+U can choose the wrong magnetic order, or give one to a crystal that really has none."], "caution": "Some of these results are doubtful; see the notes after them.", "structure": {"origin_choice": 2, "cell": {"a": 5.995, "c": 8.836}, "sites": [["Sc", "4a", 0, 0.75, 0.125], ["V", "8d", 0, 0, 0.5], ["O", "16h", 0, 0.0131, 0.2615]], "relaxed_in": "r²SCAN+U (U = 1 eV on V)", "starting_structure": "a calculated one from the Open Quantum Materials Database"}, "values": {"unscreened_plasma_energy_of_free_electrons_eV": null, "polarisation_of_plasmon_and_onset": "none, as they are those of the mean ε", "lowest_plasmon_eV": null, "interband_onset_eV": 2.73, "reflectance_percent": {"450 nm": 18, "550 nm": 15, "633 nm": 13, "650 nm": 13}, "permittivity_at_633_nm": {"ε1": 4.6, "ε2": 0.06}, "interband_ε2": {"0.5 eV": 0.07, "0.75 eV": 0.03, "1 eV": 0.4, "1.25 eV": 0.22, "1.5 eV": 0.1, "2 eV": 0.05, "3 eV": 1.8, "5 eV": 1.0}, "colour_CIELAB": {"L*": 45, "a*": 0, "b*": -7, "C*": 7}, "sunlight_absorbed_by_an_opaque_piece_percent": 83, "daylight_through_a_10_nm_film_percent": 93, "width_of_hyperbolic_range_eV": 0.53, "absorption_of_a_small_sphere_in_water_um2_per_um3": {"400 to 700 nm": 2.2, "700 to 1350 nm": 1.2}, "mean_interband_ε2_from_800_to_2500_nm": 0.18}, "ground_state": {"method": "r²SCAN+U", "program": "dft", "energy_above_hull_meV_per_atom": 27, "magnetic_order": "antiferromagnetic"}, "notes_on_the_results": {"notes": ["In this method it is a semimetal, whose few free carriers depend on how the Fermi level is smeared. Their plasma energy comes out about 1.4 eV (1.8 across c and 0.1 along c), which is too rough to count as a value, and the plasmon gets none either.", "Up to 8 eV, the mean ε₂ of the transitions between bands has local peaks of 0.41 at 1.1 eV and 3.3 at 3.7 eV. It first reaches 1 at 2.73 eV.", "At 633 nm, depending on the polarisation, it reflects 12% across c and 16% along c, a contrast of 4 points.", "Between 0.5 and 5 eV, a small sphere of it in water absorbs with its most prominent peak at 0.69 eV, where its cross-section for each volume is 52 μm² per μm³ and ε is −3.5 + 0.94i for the polarisation that absorbs most. The sphere's plasmon needs ε₁ near −3.5 and a small ε₂.", "From 0.3 eV, the lowest energy that is looked at, to 0.83 eV the crystal is hyperbolic: ε₁ is negative for one polarisation and positive for another, and in both larger in size than ε₂. The loss matters least at 0.51 eV, where ε is −11 + 2.3i across c and 4.9 + 0.04i along c. Its upper end is set by the negative ε₁, and just beyond it ε is −0.62 + 0.63i across c.", "The remaining notes are on the crystal's structure and ground state.", "The crystal comes out as a metal with its U, which suits insulators: a U favours moments, and an order of charges or orbitals that would open a gap can be missed."]}, "run_times": {"this_property": ["r²SCAN+U single point with independent-particle optics (14 atoms, 245 k-points, 83 empty bands, spin-polarised): 28 min on 16 vCPUs (AMD EPYC)."]}}